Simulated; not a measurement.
{"title": "A matched pair for the selective deposition of HfO₂: Hf(OiPr)₄, with AcOH as the inhibitor, on Cu(111) and on SiO₂", "precursor": "Hf(OiPr)₄ [tetraisopropoxohafnium]", "inhibitor": "AcOH [acetic acid]", "co-reactant": "H₂O [water]", "series": ["Selective deposition: each precursor, after AcOH [acetic acid], on two surfaces. The first is bare Cu(111), and the second is amorphous SiO₂ with 4.1 OH per nm²", "Selective deposition: Hf(OiPr)₄ [tetraisopropoxohafnium], after each inhibitor, on two surfaces. The first is bare Cu(111), and the second is amorphous SiO₂ with 4.1 OH per nm²"], "method": "Plane-wave PAW DFT, on periodic slabs. Learned potentials quenched any glass and proposed the poses and paths, and r²SCAN+rVV10 refined the lowest, so it gives the structures, bond lengths and charges. The other functionals' energies are single points on those structures, with hybrids only where the slab has a gap. A lower pose or path may exist, and only a few sorts of first reaction were searched. On a layer those were up to three sorts at what is left of the surface, and one attack on the inhibitor.", "known_errors": "Such calculations failed our test of whether they predict a measured selectivity. A kinetic rule, which we fixed beforehand, turned their energies into a call of growth on one surface, on the other, or with no selectivity. It was right for 22 of 50 published cases (44%), where always saying “no selectivity” is right for 25. Of the 25 selective cases it got 6 and had 3 backwards, and it called 9 of the other 25 selective. Where all the functionals agreed it was right for 19 of 38. On 24 further cases it got 11, as does that same guess. This tests the slabs, the energies and that rule together, and says nothing of any one energy's accuracy. The simpler comparisons of rates that are given here weren't tested themselves, and neither they nor the methods' agreement should be read as a forecast of whether or where a film grows. Each surface is one small, ideal patch, which is taken to stay as it is. A rate is that of the most reactive site that was found, however scarce, so a face with few such sites can seem as reactive as one with many. Steps, grain boundaries, dirt, later reactions, the precursor's decomposition in the gas and the growth of nuclei are left out, so a ratio of first steps' rates isn't a film's selectivity. This method's transition states missed our check against measurements: r²SCAN+rVV10 put 18 of 19, mostly of small molecules on silicon and metals, lower against the gas than experiments do, and was off by 0.38 eV on average (76% of their mean size, or 3.7 decades in a rate at 250 °C), and rev-vdW-DF2 by 0.30 eV (59%). A second check judged r²SCAN+rVV10's mean errors by pass marks that we fixed beforehand. Its measurements are mostly of small molecules, and its desorptions mostly of weakly bound ones, near 200 K. The 55 free-energy barriers to desorption from metals were 22% off, mostly too high, which passes, but is no better than guessing one value for all (rev-vdW-DF2 was 30% off, mostly too low, and misses). Without Au and Ag r²SCAN+rVV10's error is 32%, which would miss. The 31 on bare oxides and graphite were 18% off, which passes (rev-vdW-DF2 was 29% off, and misses). The 20 prefactors of desorption were 1.5 decades off, mostly too high, which only just passes, but is no better than guessing one value for all. The 16 free-energy barriers to a first reaction on metals were 26% off, mostly too low, which misses (rev-vdW-DF2 was 26% off, mostly too low, and misses). The 14 free-energy barriers to a layer's decomposition on metals were 51% off, mostly too high, which misses, and is no better than guessing one value for all (rev-vdW-DF2 was 50% off, and misses). The worst was four times too high, in a perfect layer that left its fragments no free site, and 3 more layers gave no value. The 10 chances that a precursor reacts at a collision were 4.2 decades off, too high in 8, which misses, and is no better than guessing one value for all (rev-vdW-DF2 was 4.0 decades off, too high in 8, and misses). About half of those references are our estimates from the dose that saturates a face, whereas the calculation is for its best site. The 12 chances that H₂ or CH₄ reacts at a collision with a metal were 1.6 decades off, too high in 12, which passes (rev-vdW-DF2 was 1.0 decades off, too high in 10, and passes). The 43 full layers' densities were 27% off, which misses. On metals the outcome was right for 42 of 43 molecules that react on heating, and 18 of 27 that leave whole, which misses. Another 5 of its slowest cases hadn't ended. No rate was checked for a precursor of Mo, Ru or Hf, on a native oxide, or for any precursor on a layer. The SiO₂ slab isn't in its lowest form. The values here count from the slab as it was prepared, unless they say otherwise.", "definitions": "Energies are electronic ones, in eV, with no zero-point term. A binding energy, a top and a reaction energy count from the surface and the molecule apart, and are negative where they lie lower. A reaction's top is its highest saddle, or what stands in for one, and its products may lie higher still. Its barrier is that top above the whole molecule's bound state, as it's given. No barrier was searched between that state and the gas or a path's start, so the desorption barrier is taken as the binding's size. A reaction's values are those of the site where its path was followed, and its product may lie lower at another. A table of the fastest reaction's rates takes each method's own fastest at each temperature. But on a layer each reaction's way in from the gas was followed too, and gives the top where it's the harder step. A layer's loss counts from the intact layer, with any co-reactant apart. It's that of one of the better-held molecules, so a weaker one may go sooner, and the last ones later. A method that has no value for it is given r²SCAN+rVV10's in the fates. Those and the uptakes are a freshly dosed layer's, before any co-reactant. A star marks what is bound to the surface, and ·H a molecule or ligand that has taken up a hydrogen.", "rates": {"about": "Rates are by transition-state theory, from each named method's energies on r²SCAN+rVV10's structures, with a value for each temperature. The spread is the range of the methods' logarithms. rev-vdW-DF2 and optB88-vdW are close kin, so their agreement shows little. Gases are ideal, with their translation, rigid rotation, symmetry number and spin. Calculated vibrations are r²SCAN+rVV10's harmonic ones, of the whole molecule and of the surface's light atoms that it engages. A small imaginary one counts as real, and any under 50 cm⁻¹ is raised to that. Estimated vibrations come from a rule of ours, which turns a gas's rigid motions into soft vibrations and is fitted to calculated ones, so their prefactors are only typical ones. On 919 calculated states, most of them outside that fit, it misses the free energy's thermal part by 12% on average (about 13-fold in a rate at 280 °C), and by far more with bulky ligands, so it's shifted to match a like calculated state where there is one. For a bulky precursor that is bonded or reacting on an insulator's layer, that shift instead comes from fits of ours to how tightly its structure is held, made on about 4,000 calculated states. With each face left out in turn, they miss those states' thermal part by 5% on average (about threefold in a rate at 250 °C). They're less sure in the most crowded states, and at a top that is no saddle. On a conductor's layer the same fits are used, and are less sure, since they were made on insulators. They're corrected there by half of their mean miss on the clean face, for that precursor or else for others. Every site is taken to cover 0.2 nm², to match the calculated one, to ignore its neighbours and to trap each molecule that strikes it while it's empty. Desorption follows from that by detailed balance. “At once” marks a constant over kT/h, about 10¹³ s⁻¹, where this theory fails and no spread is given. A reaction's rate is how fast an unreacted site is converted for good, if that were its only reaction. A product can fall back until its by-product leaves, or until a further step uses it up, which is assumed to take a second. Only the time that a site spends unreacted is counted, so a rate can exceed that step's. A layer's group that leaves as a molecule counts as lost only once it's in the gas. An H atom that splits off an arriving molecule on a metal is assumed not to return. The rate includes the wait for a molecule, so it can't exceed the collisions, and methods that all reach that limit may still differ on the barrier. Tunnelling, other conformers and a weakly bound molecule's free gliding are left out, so the spread isn't the whole error. These are single steps on an ideal face, and not rates of growth.", "celsius": [150, 250, 350], "pressures_Pa": {"precursor": 10, "inhibitor": 100, "co-reactant": 100}}, "surfaces": {"Cu(111)": {"is": "bare Cu(111)", "work_function_eV": {"r²SCAN+rVV10": 4.94}}, "SiO₂": {"is": "amorphous SiO₂ with 4.1 OH per nm²", "note": "This is one patch of 1.5 nm² of one glass, whose sites differ from each other and from other patches'. It has strained small rings, and hollows about 5 Å deep.", "slab's_band_edges_from_the_vacuum_eV": {"r²SCAN+rVV10": {"highest_filled": -8.15, "lowest_empty": -1.93}, "HSE06-D3(BJ)": {"highest_filled": -9.09, "lowest_empty": -1.75}}}}, "precursor_on_the_clean_surfaces": {"Cu(111)": {"cell": "1.48 nm², 108 atoms before the gas, 3×3 k-points and 540 eV", "whole_molecule": {"held_by": "2 bonds between its O and the face's Cu and 3 bonds between its Hf and the face's Cu", "shortest_distances_Å": {"its O to the face's Cu": 2.12, "its Hf to the face's Cu": 3.16}, "its_most_stretched_bond": "Hf–O, by 4%", "bader_charge_of_the_bound_molecule_e": -0.06, "binding_energy_eV": {"r²SCAN+rVV10": -1.99, "rev-vdW-DF2": -1.39, "optB88-vdW": -1.7, "spread": "0.60 eV (30%)"}, "vibrations": "calculated", "desorption": {"log10_prefactor_per_second_at_250_C": 19.8, "log10_rate_constant_per_second": {"r²SCAN+rVV10": [-3.6, 0.9, 3.9], "rev-vdW-DF2": [3.6, 6.7, 8.8], "optB88-vdW": [-0.1, 3.7, 6.2], "spread": [7.2, 5.8, 4.9]}}}, "fastest_reaction_by_r²SCAN+rVV10_at_250_C": {"equation": "Hf(OiPr)₄ → C₁₂H₂₇HfO₄* + H*, by C–H scission", "doubts": ["Some of these results are doubtful; see the notes after them."], "sort": "scission of one of its C–H bonds", "lengths_at_its_top_Å": {"C–H, parting": 1.74}, "bader_charge_of_the_gas's_atoms_at_its_end_e": 0.19, "reaction_energy_eV": {"rev-vdW-DF2": -0.68, "optB88-vdW": -0.97}, "vibrations": "calculated", "log10_prefactor_per_second_at_250_C": 12.4, "notes_on_the_results": {"doubts": ["By r²SCAN+rVV10 at 250 °C its H could return within a second, so its rate holds only if that H is carried off."]}}, "other_reactions": [{"equation": "Hf(OiPr)₄ → Hf(OiPr)₃* + OiPr*", "r²SCAN+rVV10": {"reaction_energy_eV": -1.75}, "notes_on_the_results": {"doubts": ["At 250 °C its product mostly falls back."]}}]}, "SiO₂": {"cell": "1.45 nm², 101 atoms before the gas, 1×1 k-points and 540 eV", "whole_molecule": {"held_by": "1 bond between its Hf and the face's O and 2 hydrogen bonds between its O and the face's H", "shortest_distances_Å": {"its Hf to the face's O": 2.4, "its O to the face's H": 1.46}, "its_most_stretched_bond": "Hf–O, by 5%", "bader_charge_of_the_bound_molecule_e": 0.12, "binding_energy_eV": {"r²SCAN+rVV10": -1.68, "rev-vdW-DF2": -1.48, "optB88-vdW": -1.9, "HSE06-D3(BJ)": -1.7, "ωB97M-V": -1.64, "spread": "0.42 eV (25%)"}, "vibrations": "calculated", "desorption": {"log10_prefactor_per_second_at_250_C": 21.3, "log10_rate_constant_per_second": {"r²SCAN+rVV10": [1.7, 5.5, 8.0], "rev-vdW-DF2": [4.1, 7.4, 9.6], "optB88-vdW": [-0.9, 3.3, 6.2], "HSE06-D3(BJ)": [1.5, 5.3, 7.8], "ωB97M-V": [2.2, 5.8, 8.3], "spread": [5.0, 4.1, 3.4]}}}, "fastest_reaction_by_r²SCAN+rVV10_at_250_C": {"equation": "O–H* + Hf(OiPr)₄ → O–Hf(OiPr)₃* + iPrOH", "doubts": ["Some of these results are doubtful; see the notes after them."], "sort": "exchange of its OiPr with the face's O–H", "lengths_at_its_top_Å": {"O–H, parting": 1.12, "H–O, forming": 1.31, "Hf–O, forming": 2.34}, "reaction_energy_with_the_by_product_in_the_gas_eV": {"r²SCAN+rVV10": -1.2, "rev-vdW-DF2": -1.12, "optB88-vdW": -1.41, "HSE06-D3(BJ)": -1.34, "ωB97M-V": -1.22, "spread": "0.29 eV (24%)"}, "desorption_barrier_of_the_by_product_eV": {"r²SCAN+rVV10": 0.94, "rev-vdW-DF2": 0.81, "optB88-vdW": 1.0, "HSE06-D3(BJ)": 0.83, "ωB97M-V": 0.94, "spread": "0.19 eV (20%)"}, "vibrations": "calculated", "log10_prefactor_per_second_at_250_C": 12.2, "notes_on_the_results": {"doubts": ["Another proposed path, which might be lower, came to nothing in DFT."]}}}}, "inhibitor_on_the_clean_surfaces": {"Cu(111)": {"cell": "0.88 nm², 64 atoms before the gas, 4×4 k-points and 540 eV", "whole_molecule": {"held_by": "1 bond between its O and the face's Cu", "shortest_distances_Å": {"its O to the face's Cu": 2.08}, "bader_charge_of_the_bound_molecule_e": -0.03, "binding_energy_eV": {"r²SCAN+rVV10": -0.67, "rev-vdW-DF2": -0.47, "optB88-vdW": -0.52, "spread": "0.20 eV (30%)"}, "vibrations": "calculated", "desorption": {"log10_prefactor_per_second_at_250_C": 16.1, "log10_rate_constant_per_second": {"r²SCAN+rVV10": [9.0, 10.4, 11.3], "rev-vdW-DF2": [11.4, 12.3, 12.9], "optB88-vdW": [10.8, 11.8, 12.5], "spread": [2.4, 1.9, 1.6]}}}, "fastest_reaction_by_r²SCAN+rVV10_at_250_C": {"equation": "AcOH → OAc* + H*, by O–H scission", "doubts": ["Some of these results are doubtful; see the notes after them."], "sort": "scission of its O–H bond", "lengths_at_its_top_Å": {"O–H, parting": 1.51}, "bader_charge_of_the_gas's_atoms_at_its_end_e": -0.95, "barrier_eV": {"r²SCAN+rVV10": 0.68, "rev-vdW-DF2": 0.71, "optB88-vdW": 0.72, "spread": "0.04 eV (6%)"}, "top_eV": {"r²SCAN+rVV10": 0.01, "rev-vdW-DF2": 0.24, "optB88-vdW": 0.2, "spread": "0.23 eV"}, "reaction_energy_eV": {"r²SCAN+rVV10": -1.16, "rev-vdW-DF2": -0.72, "optB88-vdW": -0.79, "spread": "0.44 eV (38%)"}, "vibrations": "calculated", "log10_prefactor_per_second_at_250_C": 13.1, "notes_on_the_results": {"doubts": ["By r²SCAN+rVV10 at 250 °C its H could return within a second, so its rate holds only if that H is carried off."]}}, "log10_rate_of_the_fastest_reaction_per_site_per_second": {"r²SCAN+rVV10": [3.5, 3.2, 3.1], "rev-vdW-DF2": [0.8, 1.0, 1.2], "optB88-vdW": [1.3, 1.4, 1.6], "spread": [2.7, 2.2, 1.9]}, "other_reactions": [{"equation": "AcOH → C₂H₃O₂* + H*, by C–H scission", "r²SCAN+rVV10": {"reaction_energy_eV": -0.23}}]}, "SiO₂": {"cell": "1.45 nm², 101 atoms before the gas, 1×1 k-points and 540 eV", "whole_molecule": {"held_by": "2 hydrogen bonds between its O and the face's H and 1 hydrogen bond between its H and the face's O", "shortest_distances_Å": {"its O to the face's H": 1.74, "its H to the face's O": 1.82}, "bader_charge_of_the_bound_molecule_e": 0.03, "binding_energy_eV": {"r²SCAN+rVV10": -1.1, "rev-vdW-DF2": -1.05, "optB88-vdW": -1.18, "HSE06-D3(BJ)": -1.12, "ωB97M-V": -1.06, "spread": "0.13 eV (12%)"}, "vibrations": "calculated", "desorption": {"log10_prefactor_per_second_at_250_C": 17.8, "log10_rate_constant_per_second": {"r²SCAN+rVV10": [5.9, 8.2, 9.7], "rev-vdW-DF2": [6.5, 8.7, 10.1], "optB88-vdW": [4.9, 7.4, 9.0], "HSE06-D3(BJ)": [5.7, 8.0, 9.6], "ωB97M-V": [6.4, 8.6, 10.0], "spread": [1.6, 1.3, 1.1]}}}, "fastest_reaction_by_r²SCAN+rVV10_at_250_C": {"equation": "OH* + AcOH → OAc* + H₂O", "sort": "condensation of its O–H with the face's O–H group", "lengths_at_its_top_Å": {"O–H, parting": 1.17, "Si–O, parting": 1.78, "H–O, forming": 1.22, "Si–O, forming": 1.84}, "barrier_eV": {"r²SCAN+rVV10": 1.08, "rev-vdW-DF2": 1.09, "optB88-vdW": 1.15, "HSE06-D3(BJ)": 1.16, "ωB97M-V": 1.15, "spread": "0.08 eV (7%)"}, "top_eV": {"r²SCAN+rVV10": -0.02, "rev-vdW-DF2": 0.04, "optB88-vdW": -0.04, "HSE06-D3(BJ)": 0.04, "ωB97M-V": 0.09, "spread": "0.13 eV"}, "reaction_energy_with_the_by_product_in_the_gas_eV": {"r²SCAN+rVV10": 0.02, "rev-vdW-DF2": 0.08, "optB88-vdW": -0.01, "HSE06-D3(BJ)": 0.03, "ωB97M-V": -0.02, "spread": "0.10 eV"}, "the_same_with_the_product_settled_to_a_lower_form_which_the_rates_do_not_use_eV": {"r²SCAN+rVV10": -0.14, "rev-vdW-DF2": -0.14, "optB88-vdW": -0.2, "HSE06-D3(BJ)": -0.17, "ωB97M-V": -0.16, "spread": "0.06 eV (43%)"}, "desorption_barrier_of_the_by_product_eV": {"r²SCAN+rVV10": 0.55, "rev-vdW-DF2": 0.53, "optB88-vdW": 0.59, "HSE06-D3(BJ)": 0.54, "ωB97M-V": 0.48, "spread": "0.11 eV (20%)"}, "vibrations": "calculated", "log10_prefactor_per_second_at_250_C": 12.2}, "log10_rate_of_the_fastest_reaction_per_site_per_second": {"r²SCAN+rVV10": [-0.1, 0.0, 0.0], "rev-vdW-DF2": [-0.7, -0.6, -0.6], "optB88-vdW": [-0.5, 0.1, 0.1], "HSE06-D3(BJ)": [-0.9, -0.6, -0.6], "ωB97M-V": [-1.3, -1.1, -0.9], "spread": [1.2, 1.2, 1.0]}, "other_reactions": [{"equation": "AcOH → OAc* + H*, by O–H scission, opening one of the face's Si–O bonds", "doubts": ["Its top is the highest structure on the lowest way through all that DFT's search calculated, and may be no true saddle.", "Some of these results are doubtful; see the notes after them."], "r²SCAN+rVV10": {"reaction_energy_eV": -0.92}, "notes_on_the_results": {"doubts": ["At 250 °C its product mostly falls back.", "Its top has no imaginary vibration among the atoms that were moved, so it's very flat, or needs more of the face to move."]}}]}}, "inhibitor_layers": {"Cu(111)": {"form": "a layer of C₂H₃O₂ from AcOH, held by O–Cu bonds (AcOH → C₂H₃O₂* + ½ H₂)", "molecules_in_the_cell": 10, "molecules_per_nm2": 6.7, "height_Å": 4.5, "bonds_to_the_face": {"O–Cu": {"for_each_molecule": 2.2, "mean_Å": 2.01}}, "share_of_the_face_hidden_from_above": 0.97, "widest_opening_from_above_Å": 0.6, "widest_opening_with_one_missing_Å": 2.1, "energy_of_adding_the_first_eV": {"r²SCAN+rVV10": -0.81, "rev-vdW-DF2": -0.52, "optB88-vdW": -0.62, "spread": "0.29 eV (36%)"}, "loss_by_heat": {"equation": "C₂H₃O₂* → C₂H₃O* + O*", "doubts": ["An acid's layer on a metal may also decompose by C–H scission, which wasn't searched, and so may go far sooner than this.", "Some of these results are doubtful; see the notes after them."], "top_eV": {"r²SCAN+rVV10": 2.34, "rev-vdW-DF2": 2.34, "optB88-vdW": 2.38, "spread": "0.04 eV (2%)"}, "reaction_energy_eV": {"r²SCAN+rVV10": 2.23, "rev-vdW-DF2": 2.28, "optB88-vdW": 2.32, "spread": "0.09 eV (4%)"}, "vibrations": "calculated and estimated", "log10_rate_of_crossing_its_top_per_molecule_per_second": {"r²SCAN+rVV10": [-14.0, -8.8, -5.3], "rev-vdW-DF2": [-14.0, -8.8, -5.3], "optB88-vdW": [-14.5, -9.2, -5.6], "spread": [0.5, 0.4, 0.3]}, "notes_on_the_results": {"doubts": ["By r²SCAN+rVV10 at 250 °C its product mostly falls back, so its rate of crossing is an upper limit on its decomposing by this path.", "In C₂H₃O₂* → C₂H₃O* + O* nothing was followed to the gas. Its products lie where the path ended, which may be far above their lowest places. So the molecule may decompose nearly as fast as it crosses that top.", "At the top of C₂H₃O₂* → CH₃* + CO₂ one of the face's Cu atoms is pulled 3.0 Å out of it. The top's energy includes that, so it isn't the reaction's on a flat face."]}}, "loss_by_H₂O": {"equation": "C₂H₃O₂* + H₂O → AcOH + OH*", "doubts": ["Some of these results are doubtful; see the notes after them."], "top_eV": {"r²SCAN+rVV10": -0.05, "rev-vdW-DF2": 0.15, "optB88-vdW": 0.13, "spread": "0.20 eV"}, "reaction_energy_with_the_by_product_in_the_gas_eV": {"r²SCAN+rVV10": 0.68, "rev-vdW-DF2": 0.58, "optB88-vdW": 0.72, "spread": "0.14 eV (21%)"}, "vibrations": "calculated", "log10_rate_per_molecule_per_second": {"r²SCAN+rVV10": [-0.4, 0.9, 1.3], "rev-vdW-DF2": [-1.0, -0.6, -0.3], "optB88-vdW": [-1.1, -0.4, -0.1], "spread": [0.7, 1.5, 1.6]}, "notes_on_the_results": {"doubts": ["This is of H₂O's binding. The face has rearranged under the bound molecule, in that 2 of its Cu–O bonds parted. The binding includes that, and no barrier to it was searched for."]}}}, "SiO₂": {"form": "a layer of C₂H₃O₂ from AcOH, held by O–Si bonds, in place of some of the face's OH (AcOH + OH* → C₂H₃O₂* + H₂O)", "molecules_in_the_cell": 5, "molecules_per_nm2": 3.4, "height_Å": 2.2, "bonds_to_the_face": {"O–Si": {"for_each_molecule": 1.0, "mean_Å": 1.65}}, "hydrogen_bonds": {"the face's O–H to its O": {"for_each_molecule": 0.2, "mean_Å": 1.73}}, "share_of_the_face_hidden_from_above": 0.6, "widest_opening_from_above_Å": 4.5, "widest_opening_with_one_missing_Å": 7.0, "face's_protons_left_in_the_cell": {"O–H": 1}, "energy_of_adding_the_first_eV": {"r²SCAN+rVV10": -0.14, "rev-vdW-DF2": -0.14, "optB88-vdW": -0.2, "HSE06-D3(BJ)": -0.17, "ωB97M-V": -0.16, "spread": "0.06 eV (43%)"}, "loss_by_heat": {"equation": "C₂H₃O₂* + H* → AcOH", "doubts": ["Some of these results are doubtful; see the notes after them."], "top_eV": {"r²SCAN+rVV10": 1.04, "rev-vdW-DF2": 0.92, "optB88-vdW": 0.96, "HSE06-D3(BJ)": 1.13, "ωB97M-V": 1.04, "spread": "0.21 eV (20%)"}, "reaction_energy_with_the_by_product_in_the_gas_eV": {"r²SCAN+rVV10": 1.58, "rev-vdW-DF2": 1.35, "optB88-vdW": 1.54, "HSE06-D3(BJ)": 1.57, "ωB97M-V": 1.6, "spread": "0.25 eV (16%)"}, "vibrations": "calculated", "log10_rate_per_molecule_per_second": {"r²SCAN+rVV10": [0.2, 3.3, 5.2], "rev-vdW-DF2": [2.6, 4.8, 6.3], "optB88-vdW": [0.8, 3.9, 5.8], "HSE06-D3(BJ)": [0.0, 2.8, 4.6], "ωB97M-V": [0.0, 3.3, 5.2], "spread": [2.6, 2.0, 1.7]}, "notes_on_the_results": {"doubts": ["The step C₂H₃O₂* + H* → AcOH uses up a cell's 1 remaining acidic H, so by itself it can take at most 1 of its 5 molecules, and only thins the layer.", "The layer is crowded, in that its weakest molecule gains 0.3 eV less than a lone one in r²SCAN+rVV10. Any one molecule's loss can relieve that, so a fast loss may only thin the layer."]}}, "loss_by_H₂O": {"equation": "C₂H₃O₂* + H₂O → AcOH + OH*", "doubts": ["Some of these results are doubtful; see the notes after them."], "top_eV": {"r²SCAN+rVV10": -0.09, "rev-vdW-DF2": -0.03, "optB88-vdW": -0.02, "HSE06-D3(BJ)": 0.04, "ωB97M-V": 0.1, "spread": "0.19 eV"}, "reaction_energy_with_the_by_product_in_the_gas_eV": {"r²SCAN+rVV10": 0.1, "rev-vdW-DF2": 0.1, "optB88-vdW": 0.23, "HSE06-D3(BJ)": 0.15, "ωB97M-V": 0.18, "spread": "0.13 eV (130%)"}, "vibrations": "calculated", "log10_rate_per_molecule_per_second": {"r²SCAN+rVV10": [2.2, 2.0, 1.9], "rev-vdW-DF2": [1.5, 1.4, 1.3], "optB88-vdW": [1.3, 1.3, 1.2], "HSE06-D3(BJ)": [0.7, 0.7, 0.8], "ωB97M-V": [-0.1, 0.1, 0.3], "spread": [2.3, 1.9, 1.6]}, "notes_on_the_results": {"doubts": ["One of its bonds parts where no saddle was located, so its saddle is that of another stage.", "The layer is crowded, in that its weakest molecule gains 0.3 eV less than a lone one in r²SCAN+rVV10. Any one molecule's loss can relieve that, so a fast loss may only thin the layer."]}}}}, "precursor_on_a_full_layer": {"Cu(111)": {"cell": "1.48 nm², with 178 atoms in the slab and its layer, 2×2 k-points and a cutoff of 540 eV", "whole_molecule": {"held_by": "no bond or hydrogen bond, going by distances", "shortest_distances_Å": {"its H to an inhibitor's H": 2.11}, "height_of_its_Hf_above_the_undisturbed_layer's_highest_heavy_atom_Å": 3.6, "bader_charge_of_the_bound_molecule_e": 0.01, "binding_energy_eV": {"r²SCAN+rVV10": -0.82, "rev-vdW-DF2": -0.67, "optB88-vdW": -1.07, "spread": "0.40 eV (49%)"}, "vibrations": "estimated", "desorption": {"log10_prefactor_per_second_at_250_C": 19.9, "log10_rate_constant_per_second": {"r²SCAN+rVV10": [11.4, 13.0, "at once"], "rev-vdW-DF2": ["at once", "at once", "at once"], "optB88-vdW": [8.4, 10.6, 12.1]}}}, "fastest_reaction_by_r²SCAN+rVV10_at_250_C": {"equation": "Hf(OiPr)₄ → C₁₂H₂₇HfO₄* + H*, by C–H scission", "doubts": ["Some of these results are doubtful; see the notes after them."], "sort": "scission of one of its C–H bonds", "lengths_at_its_top_Å": {"C–H, parting": 1.94}, "barrier_eV": {"r²SCAN+rVV10": 2.75, "rev-vdW-DF2": 3.0, "optB88-vdW": 2.98, "spread": "0.25 eV (9%)"}, "top_eV": {"r²SCAN+rVV10": 1.93, "rev-vdW-DF2": 2.32, "optB88-vdW": 1.9, "spread": "0.42 eV (22%)"}, "vibrations": "estimated", "log10_prefactor_per_second_at_250_C": 11.4, "notes_on_the_results": {"doubts": ["By r²SCAN+rVV10 at 250 °C its H could return within a second, so its rate holds only if that H is carried off.", "Its product has a HfC₁₂H₂₇O₄ with no bond to the face or the layer. Whether that would stay wasn't calculated.", "The search moved inhibitors by up to 2.6 Å across the face, and the energies include that. No barrier to those moves was calculated, so the layer may block more than this shows."]}}, "log10_rate_of_the_fastest_reaction_per_site_per_second": {"rev-vdW-DF2": [-26.9], "optB88-vdW": [-19.5, -17.8, -17.7]}, "other_reactions": [{"equation": "[C₂H₃O₂]* + Hf(OiPr)₄ → OiPr* + [C₂H₃O₂]Hf(OiPr)₃*, where the inhibitor's group is in square brackets", "doubts": ["Some of these results are doubtful; see the notes after them."], "notes_on_the_results": {"doubts": ["Its product is a neutral HfC₁₁H₂₄O₅ with no bond to the face or the layer, which could desorb. That wasn't calculated, so its rate isn't that of anything's staying, and leaves out any escape before that product falls back."]}}]}, "SiO₂": {"note": "These take the layer as given, though r²SCAN+rVV10 doesn't show it to stay at 150 or 250 or 350 °C.", "cell": "1.45 nm², with 126 atoms in the slab and its layer, 1×1 k-points and a cutoff of 540 eV", "whole_molecule": {"held_by": "bonding of its O to the face's Si, bonding of its Hf to an inhibitor's O and bonding of its Hf to the face's O", "shortest_distances_Å": {"its Hf to the face's O": 2.35, "its Hf to an inhibitor's O": 2.3, "its O to the face's Si": 1.8}, "height_of_its_Hf_above_the_undisturbed_layer's_highest_heavy_atom_Å": -0.7, "bader_charge_of_the_bound_molecule_e": 0.0, "binding_energy_eV": {"r²SCAN+rVV10": -1.66, "rev-vdW-DF2": -1.34, "optB88-vdW": -1.94, "HSE06-D3(BJ)": -1.44, "ωB97M-V": -1.86, "spread": "0.60 eV (36%)"}, "vibrations": "estimated", "desorption": {"log10_prefactor_per_second_at_250_C": 22.5, "log10_rate_constant_per_second": {"r²SCAN+rVV10": [4.2, 7.7, 10.1], "rev-vdW-DF2": [8.0, 10.8, 12.7], "optB88-vdW": [0.8, 5.0, 7.8], "HSE06-D3(BJ)": [6.7, 9.8, 11.8], "ωB97M-V": [1.8, 5.8, 8.4], "spread": [7.2, 5.8, 4.9]}}}, "fastest_reaction_by_r²SCAN+rVV10_at_250_C": {"equation": "[C₂H₃O₂]* + Hf(OiPr)₄ → OiPr* + [C₂H₃O₂]Hf(OiPr)₃, where the inhibitor's group is in square brackets", "doubts": ["Some of these results are doubtful; see the notes after them."], "sort": "an attack at the O that anchors the inhibitor, with a ligand going to the face's Si", "lengths_at_its_top_Å": {"Hf–O, parting": 2.31, "O–Si, parting": 2.17, "Hf–O, forming": 2.93, "O–Si, forming": 1.7}, "barrier_eV": {"r²SCAN+rVV10": 0.77, "rev-vdW-DF2": 0.79, "optB88-vdW": 0.77, "HSE06-D3(BJ)": 0.83, "ωB97M-V": 0.74, "spread": "0.09 eV (12%)"}, "top_eV": {"r²SCAN+rVV10": -0.89, "rev-vdW-DF2": -0.54, "optB88-vdW": -1.17, "HSE06-D3(BJ)": -0.61, "ωB97M-V": -1.12, "spread": "0.63 eV (71%)"}, "reaction_energy_with_the_by_product_in_the_gas_eV": {"r²SCAN+rVV10": -0.62, "rev-vdW-DF2": -0.55, "optB88-vdW": -0.61, "HSE06-D3(BJ)": -0.54, "ωB97M-V": -0.61, "spread": "0.08 eV (13%)"}, "vibrations": "calculated and estimated", "log10_prefactor_per_second_at_250_C": 12.5, "notes_on_the_results": {"doubts": ["Its saddle wasn't followed down to the reactants and the products.", "The surface without what leaves was built afresh from the undisturbed layer, which gave a lower form than the search's own. No path to that form was searched."]}}, "log10_rate_of_the_fastest_reaction_per_site_per_second": {"r²SCAN+rVV10": [3.0, 1.4, 0.4], "rev-vdW-DF2": [-0.5, -1.4, -2.0], "optB88-vdW": [3.2, 3.8, 2.5], "HSE06-D3(BJ)": [0.9, -0.2, -1.0], "ωB97M-V": [3.5, 3.5, 2.1], "spread": [4.0, 5.2, 4.5]}}}, "precursor_on_a_layer_with_one_molecule_missing": {"Cu(111)": {"cell": "1.48 nm², with 171 atoms in the slab and its layer, 2×2 k-points and a cutoff of 540 eV", "whole_molecule": {"held_by": "no bond or hydrogen bond, going by distances", "shortest_distances_Å": {"its Hf to an inhibitor's H": 3.29}, "height_of_its_Hf_above_the_undisturbed_layer's_highest_heavy_atom_Å": 3.3, "bader_charge_of_the_bound_molecule_e": 0.01, "binding_energy_eV": {"r²SCAN+rVV10": -0.9, "rev-vdW-DF2": -0.72, "optB88-vdW": -1.13, "spread": "0.41 eV (46%)"}, "vibrations": "estimated", "desorption": {"log10_prefactor_per_second_at_250_C": 19.9, "log10_rate_constant_per_second": {"r²SCAN+rVV10": [10.4, 12.2, "at once"], "rev-vdW-DF2": [12.7, "at once", "at once"], "optB88-vdW": [7.7, 10.1, 11.6], "spread": [5.0, null, null]}}}, "fastest_reaction_by_r²SCAN+rVV10_at_250_C": {"equation": "Hf(OiPr)₄ → C₁₂H₂₇HfO₄* + H*, by C–H scission", "doubts": ["Some of these results are doubtful; see the notes after them."], "sort": "scission of one of its C–H bonds", "lengths_at_its_top_Å": {"C–H, parting": 1.61}, "barrier_eV": {"r²SCAN+rVV10": 0.69, "rev-vdW-DF2": 1.03, "optB88-vdW": 0.93, "spread": "0.34 eV (49%)"}, "top_eV": {"r²SCAN+rVV10": -0.22, "rev-vdW-DF2": 0.31, "optB88-vdW": -0.2, "spread": "0.53 eV (241%)"}, "vibrations": "estimated", "log10_prefactor_per_second_at_250_C": 9.9, "notes_on_the_results": {"doubts": ["By r²SCAN+rVV10 at 250 °C its H could return within a second, so its rate holds only if that H is carried off.", "The search moved inhibitors by up to 2.4 Å across the face, and the energies include that. No barrier to those moves was calculated, so the layer may block more than this shows."]}}, "log10_rate_of_the_fastest_reaction_per_site_per_second": {"r²SCAN+rVV10": [-2.7, -3.4, -3.8], "rev-vdW-DF2": [-9.0, -8.5, -8.1], "optB88-vdW": [-2.9, -3.6, -3.9], "spread": [6.3, 5.1, 4.3]}, "other_reactions": [{"equation": "Hf(OiPr)₄ → Hf(OiPr)₃* + OiPr*", "doubts": ["Some of these results are doubtful; see the notes after them."], "notes_on_the_results": {"doubts": ["At 250 °C its product mostly falls back.", "The search moved inhibitors by up to 1.9 Å across the face, and the energies include that. No barrier to those moves was calculated, so the layer may block more than this shows."]}}, {"equation": "[C₂H₃O₂]* + Hf(OiPr)₄ → OiPr* + [C₂H₃O₂]Hf(OiPr)₃*, where the inhibitor's group is in square brackets", "doubts": ["Some of these results are doubtful; see the notes after them."], "r²SCAN+rVV10": {"top_eV": -0.33}, "notes_on_the_results": {"doubts": ["At 250 °C its product mostly falls back.", "Its saddle wasn't followed down to the reactants and the products."]}}]}, "SiO₂": {"note": "These take the layer as given, though r²SCAN+rVV10 doesn't show it to stay at 150 or 250 or 350 °C.", "cell": "1.45 nm², with 121 atoms in the slab and its layer, 1×1 k-points and a cutoff of 540 eV", "whole_molecule": {"held_by": "bonding of its O to the face's Si, bonding of its Hf to an inhibitor's O and bonding of its Hf to the face's O", "shortest_distances_Å": {"its Hf to the face's O": 2.36, "its Hf to an inhibitor's O": 2.33, "its O to the face's Si": 1.79}, "height_of_its_Hf_above_the_undisturbed_layer's_highest_heavy_atom_Å": -0.7, "bader_charge_of_the_bound_molecule_e": -0.01, "binding_energy_eV": {"r²SCAN+rVV10": -1.73, "rev-vdW-DF2": -1.44, "optB88-vdW": -1.98, "HSE06-D3(BJ)": -1.58, "ωB97M-V": -1.9, "spread": "0.54 eV (31%)"}, "vibrations": "estimated", "desorption": {"log10_prefactor_per_second_at_250_C": 22.2, "log10_rate_constant_per_second": {"r²SCAN+rVV10": [2.9, 6.7, 9.1], "rev-vdW-DF2": [6.4, 9.5, 11.5], "optB88-vdW": [0.0, 4.3, 7.1], "HSE06-D3(BJ)": [4.7, 8.1, 10.4], "ωB97M-V": [1.0, 5.1, 7.8], "spread": [6.4, 5.2, 4.4]}}}, "log10_rate_of_the_fastest_reaction_per_site_per_second": {"r²SCAN+rVV10": [4.1, 4.0, 3.5], "rev-vdW-DF2": [4.1, 3.3, 2.1], "optB88-vdW": [4.1, 4.1, 4.0], "HSE06-D3(BJ)": [4.1, 4.0, 3.4], "ωB97M-V": [4.0, 4.0, 3.7], "spread": [0.1, 0.8, 1.9]}, "other_reactions": [{"equation": "[C₂H₃O₂]* + Hf(OiPr)₄ → OiPr* + [C₂H₃O₂]Hf(OiPr)₃, where the inhibitor's group is in square brackets", "doubts": ["Some of these results are doubtful; see the notes after them."], "r²SCAN+rVV10": {"reaction_energy_with_the_by_product_in_the_gas_eV": -0.57}, "notes_on_the_results": {"doubts": ["The surface without what leaves was built afresh from the undisturbed layer, which gave a lower form than the search's own. No path to that form was searched.", "Other bonds changed too, or an inhibitor was pushed up, and the energies include that."]}}]}}, "comparison": {"about": "These are calculated steps on ideal slabs, and no forecast of whether or where a film grows, even where the methods agree. A rule that we built on such steps called 22 of 50 published cases of selective deposition rightly (44%), where always saying “no selectivity” gets 25. What follows comes from the same states as the rates above. The precursor's uptake is how often an empty site gains it for at least a second. Where the bound molecule stays that long, every collision is assumed to count, less any that a calculated saddle before that state turns back. Otherwise it's the collisions times the chance of its likeliest reaction that leaves its central atom there. It has a range where a product can fall back or carry that atom off, or where the whole molecule, if it ignored its neighbours, would fill most sites but leaves within a second, as the further step that uses that state up takes a second or no time. Where r²SCAN+rVV10 has a by-product leave within that second, its calculated exit is the further step, and gives no range. By our own criterion the inhibitor stays where a lone molecule takes the layer's form within 100 s at 100 Pa, and then can't return to the gas within a second. A form that loses an H to a metal, or an acidic one to a bare metallic nitride's N or a metal's adsorbed O (whose hop to the metal is assumed), stays instead unless it's over 0.2 eV uphill in free energy, with that H adsorbed or gone as H₂ at 0.1 Pa, and always where we lack the H's energy. The layer is then taken to be complete, unless heat removes one of its molecules, or takes one over the top of a scission on a metal (other than a β hydrogen's), within a second, which may only thin it, and the precursor then has no rate. Nor has it where a form that wouldn't last crosses such a top, or loses one of two fragments other than H, sooner than it returns to the gas. Otherwise, where no form stays the surface is taken to be clean, though a few molecules may still break there, and where only another form does, whose layer wasn't calculated, the precursor has no rate. A layer is full by our own cut-off on what a further molecule gains, and a missing molecule's site is as it was before the inhibitor came. Further bonds, cross-links and reactions of a molecule's leftover ligands are left out, and only a few sorts of loss were searched. A form that has given off a by-product is assumed not to return, though on a hydroxylated oxide it might, by taking a neighbouring OH's proton.", "the_inhibitor's_fate": {"Cu(111)": {"note": "These leave out a possible way of decomposing, which wasn't searched.", "r²SCAN+rVV10": ["stays", "stays", "stays"], "rev-vdW-DF2": ["stays", "stays", "stays but may not fill its layer"], "optB88-vdW": ["stays", "stays", "stays"]}, "SiO₂": {"r²SCAN+rVV10": ["is thinned by heat", "is thinned by heat", "is thinned by heat"], "rev-vdW-DF2": ["is thinned by heat", "is thinned by heat", "is thinned by heat"], "optB88-vdW": ["is thinned by heat", "is thinned by heat", "is thinned by heat"], "HSE06-D3(BJ)": ["stays", "is thinned by heat", "is thinned by heat"], "ωB97M-V": ["is thinned by heat", "is thinned by heat", "is thinned by heat"]}}, "log10_of_the_precursor's_uptake_on_Cu(111)_over_that_on_SiO₂": {"without the inhibitor": {"r²SCAN+rVV10": [0.0, 0.0, 0.0], "rev-vdW-DF2": ["-1.2 to 0.0", "-2.4 to -0.7", "-3.0 to -1.6"], "optB88-vdW": [0.0, -0.1, -0.8], "spread": [1.2, 2.4, 3.0]}}, "at_250_C": {"the inhibitor": "By r²SCAN+rVV10, on Cu(111) the inhibitor stays, and on SiO₂ it is thinned by heat. On Cu(111) the layer's form lasts only if the H that it loses is carried off. On Cu(111) H₂O removes a better-held molecule of the layer in about 10^-1 s (C₂H₃O₂* + H₂O → AcOH + OH*, +0.7 eV). What that leaves can differ from the calculated gap. On Cu(111) the layer may decompose far sooner than calculated, by a scission that wasn't searched. On SiO₂ heat removes a better-held molecule of the layer in about 10^-3 s (C₂H₃O₂* + H* → AcOH, +1.6 eV), but that uses up the acidic H, and so only thins it. What that leaves can differ from the calculated gap. On SiO₂ H₂O removes a better-held molecule of the layer in very roughly 10^-2 s (C₂H₃O₂* + H₂O → AcOH + OH*, +0.1 eV). What that leaves can differ from the calculated gap.", "without the inhibitor": "By r²SCAN+rVV10, on Cu(111) the precursor is taken up by reacting (Hf(OiPr)₄ → C₁₂H₂₇HfO₄* + H*, by C–H scission), at about 10^4 s⁻¹. On Cu(111) that holds only if the H that it loses doesn't return, which is unlikely unless it reacts further, as the step is uphill in free energy even with that H gone as H₂. On SiO₂ the precursor is taken up by reacting (O–H* + Hf(OiPr)₄ → O–Hf(OiPr)₃* + iPrOH), at about 10^4 s⁻¹. Its calculated uptake is within tenfold on the two by r²SCAN+rVV10 and optB88-vdW, but left undecided between the two by rev-vdW-DF2. It's over 1 s⁻¹ on both by all 3 methods."}}}